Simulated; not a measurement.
{"formula": "C3H9Br2N", "space_group": "P2_1/c", "property": "Bader charges", "method": {"name": "r²SCAN+rVV10, with Bader's analysis of the density", "program": "our DFT code", "known_error": "In our tests on over 100 crystals, our DFT code's and VASP's mean charges of an element differed by 0.01 e in the median, and by about 0.3 e at most, in perchlorates, where our DFT code's match a calculation with all the electrons."}, "notes": ["Sites are numbered by element in the order of the structure's list, and are given only where an element's atoms differ by 0.05 e or more.", "A Bader charge is not an oxidation state: in a salt it's usually smaller, and in an alloy it also counts how the atoms share the space.", "Our own script averages the atoms' charges, and gives any maximum of the density on a bond between two like atoms of a non-metal or metalloid to those atoms.", "The remaining notes are on the crystal's structure and ground state.", "In a crystal of molecules, the gap in r²SCAN+rVV10 was typically 35 to 45% narrower than by G₀W₀ in our tests."], "caution": "The crystal's structure or ground state is in some doubt; see the notes after the results.", "values": {"mean_charges_e": {"C": 0.17, "H": 0.17, "N": -1.12, "Br": -0.45}, "charges_of_unlike_sites_e": {"C1": 0.3, "C2": 0.24, "C3": -0.05, "H1": 0.12, "H2": 0.08, "H3": 0.07, "H4": 0.07, "H5": 0.09, "H6": 0.07, "H7": 0.1, "H8": 0.46, "H9": 0.47, "Br1": -0.17, "Br2": -0.73}, "mean_basin_volumes_Å3": {"C": 9.0, "H": 5.6, "N": 10.8, "Br": 38.2}}, "structure": {"cell": {"a": 5.43, "b": 8.609, "c": 14.648, "beta": 105.66}, "sites": [["C", "4e", 0.0016, 0.184, 0.3934], ["C", "4e", 0.0294, 0.5906, 0.2692], ["C", "4e", 0.1462, 0.7405, 0.04], ["H", "4e", -0.016, 0.2639, 0.5292], ["H", "4e", 0.0895, -0.0083, 0.2612], ["H", "4e", 0.0924, 0.1849, 0.2188], ["H", "4e", 0.139, 0.2296, 0.8832], ["H", "4e", 0.1079, 0.0791, 0.4224], ["H", "4e", 0.1673, 0.5604, 0.3356], ["H", "4e", 0.2964, 0.6609, 0.0337], ["H", "4e", 0.2888, 0.734, 0.2314], ["H", "4e", 0.2891, 0.5522, 0.19], ["N", "4e", 0.1704, 0.6424, 0.2009], ["Br", "4e", 0.3161, 0.5608, 0.5834], ["Br", "4e", 0.4597, 0.1454, 0.6315]], "relaxed_in": "r²SCAN+rVV10", "starting_structure": "a measured one from the Crystallography Open Database"}, "ground_state": {"method": "r²SCAN+rVV10", "program": "our DFT code", "energy_above_hull_meV_per_atom": 92, "magnetic_order": "none"}, "notes_on_the_results": {"notes": ["The remaining notes are on the crystal's structure and ground state.", "The crystal's relaxation moved far from the starting structure.", "Its volume ends 7% smaller and its cell's b ends 10% shorter than in the measured structure from which it began. The calculation leaves out thermal and zero-point expansion."]}, "run_times": {"this_property": ["Our DFT code, r²SCAN+rVV10 single point with Bader charges (60 atoms, 60 k-points): 21 s on 16 vCPUs (Intel Xeon)."]}}